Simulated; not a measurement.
{"formula": "Ba2Au5Sb3", "space_group": "Ibam", "property": "plasma frequency and Fermi velocity", "method": {"name": "r²SCAN+rVV10", "program": "The DFT code and BoltzTraP2 26.3.1", "known_error": "In our tests on 28 metals, its plasma frequencies missed the measured ones by 13% in the median and were mostly too high, most of all in the magnets Fe and FeSn, at 1.7 and 2.6 times the measured."}, "notes": ["BoltzTraP2 interpolated the bands from 1408 irreducible k-points. The sums over the Fermi surface are at 300 K, without spin–orbit coupling. The plasma frequency is Drude's, unscreened. All electrons are taken to have one mean free path λ, which isn't calculated. Correlations that make electrons heavier are left out."], "structure": {"cell": {"a": 11.024, "b": 13.402, "c": 6.919}, "sites": [["Ba", "8j", 0.2399, 0.1276, 0], ["Au", "4a", 0, 0, 0.25], ["Au", "8g", 0, 0.2587, 0.25], ["Au", "8j", 0.1364, 0.3824, 0], ["Sb", "4b", 0.5, 0, 0.25], ["Sb", "8j", 0.1219, 0.8687, 0]], "relaxed_in": "r²SCAN+rVV10", "starting_structure": "a calculated one from the Alexandria database"}, "values": {"plasma_frequency_eV": 2.64, "rms_fermi_velocity_1e5_m_per_s": 4.57, "resistivity_times_mean_free_path_1e-16_ohm_m2": 35.1, "lowest_plasma_frequency_eV": 2.11, "highest_plasma_frequency_eV": 2.93, "resistivity_times_mean_free_path_along_best_axis_1e-16_ohm_m2": 27.9, "resistivity_times_mean_free_path_along_worst_axis_1e-16_ohm_m2": 50.5}, "ground_state": {"method": "r²SCAN+rVV10", "program": "dft", "energy_above_hull_meV_per_atom": 30, "magnetic_order": "none"}, "notes_on_the_results": {"notes": ["The plasma frequency is 2.93 eV along c, 2.81 along b and 2.11 along a, with a root mean square of 2.64. On their own k-mesh, these sums have 0.33 states per eV and atom at the Fermi level.", "The resistivity times λ is 27.9 × 10⁻¹⁶ Ω m² along c, 33.4 along b and 50.5 along a, with a harmonic mean of 35.1."]}, "run_times": {"this_property": ["r²SCAN+rVV10 single point with band energies, 10 runs (20 atoms, 96 k-points): from 22 s (bands at 38 k-points) to 1.9 min (bands at 704 k-points) on 16 vCPUs, summing to 12 min.", "BoltzTraP2, band interpolation and Boltzmann transport, 5 runs (20 atoms, 6 bands): from 2 s (38 irreducible k-points) to 13 s (1,408 irreducible k-points) on 4 vCPUs (AMD EPYC), summing to 27 s.", "Together these used 3.2 vCPU-hours."]}}